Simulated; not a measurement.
{"film": "amorphous In–Ga–Zn oxide (In:Ga:Zn = 1:3:6)", "defect": "one H in an oxygen vacancy", "method": "Plane-wave PAW DFT in VASP 6.6.1, with the potentials In_d, Ga_d_GW, Zn, O and H, at 450 eV, in a periodic amorphous cell of about 72 metal atoms, made self-consistent at the one k-point (¼, ¼, ¼). Each run begins with a rough one in PBEsol, which in a charged cell gives a BRMIX warning, as it starts from neutral atoms. Every run is a single point at a structure that r²SCAN relaxed in our DFT code, in a cell that a learned potential had quenched. A defect's structure is a minimum from a search about one site. It needn't be the lowest there, nor its charge the stable one. The cell has one defect for about 100 O, and a uniform background cancels any charge. Its O are matched to the perfect film's by the least movement, which also names any vacant site, and a distance from the defect is from the nearest of that site and its H. r²SCAN and LAK are meta-GGAs, and HSE06 is a screened hybrid. A shift is a core electron's binding energy, as XPS sees it, less its element's mean in the perfect cell. An initial-state shift has no hole, and is that of the depth of r²SCAN's 1s level, for the metals too. A shift with the hole comes from the cost in total energy of taking an electron from one atom's O 1s, In 3d, Ga 2p or Zn 2p shell and out of the cell, while the valence electrons relax, without spin, and the atoms and the other core electrons are held. That cost less the 1s level's depth is set against its mean over eight O, or two atoms of that metal, drawn at random from the perfect cell, and the difference is added to the initial-state shift. A defect's cell is aligned with the perfect one on the levels of the half of the atoms that lie furthest from the defect. The atoms described are any hydroxyl's O, the nearest metal to any H on metal and, where electrons are trapped, the nearby metal or pair of metals whose spheres gain most s electrons in r²SCAN. Beside an H, those must also match the metals that hold the electrons in our DFT code. If that leaves no O or no metal, the most changed one is added, which is that within 4 Å whose 1s level the defect moves most, up or down. In, Ga and Zn count as bonded to O within 2.65, 2.35 and 2.5 Å, and to H within 2.45, 2.2 and 2.25, and H to O within 1.3.", "film's_making": "The film is modelled by 8 cubic, periodic and stoichiometric cells of 154 atoms, with no surface and no hydrogen of their own. A learned potential cooled each from a melt, at 10 K/ps from 1,900 to 700 K, at no pressure. r²SCAN relaxed the cells to zero pressure, though a cube keeps a shear stress of about 1 GPa, and aged them: it put a vacancy (neutral, and +2) or a proton at each O, or a hydride beside each metal atom, relaxed, undid that and relaxed again, and kept any form that was over 0.04 eV lower with no O–O or metal–metal bond. A wider search can still find lower ones. A sputtered or ALD film isn't made so, and its structure may differ.", "known_errors": "An initial-state shift can have the wrong sign beside a defect: in our first 450 or so defects, r²SCAN's hole added 0.4 to 1.0 eV at a hydroxyl, and took 0.3 to 1.0 eV from a metal with trapped electrons, 0.2 ± 0.1 from a hydride's metal and 0.1 ± 0.2 from an O beside a vacancy. Beside a charged defect that was alone, with no free carriers, the shifts would be roughly 0.2 eV higher for each positive charge and lower for each negative one, which can be 100% of them, and that isn't added. The few drawn atoms leave the zero of the shifts with a hole unsure by about 0.04 eV, or 8% of a shift of 0.5 eV. In five defects' cells, a cutoff of 600 eV or four k-points moved r²SCAN's shifts by at most 0.01 eV, or 2% of their mean size. Between gases, such shifts were within about 5% of those of PySCF with all electrons, though each metal had only two or three gases. No larger cell was tried, and no second code has repeated a film.", "lab_check": "Against hydroxyls' measured O 1s shifts in eight crystalline hydroxides and oxyhydroxides, r²SCAN's were 14% (0.16 eV) off on average, mostly too small, which passes our bar of 25%. LAK's and HSE06's were 12% off. In amorphous InGaZnO₄, ZnGa₂O₄ and ZnAl₂O₄, seven separations of O 1s from a metal's line, less the same in that metal's own oxide, were 92% (0.23 eV) off in r²SCAN, which misses that bar, though the sources themselves scatter by 0.1 to 0.3 eV. The shifts of metal–metal bonds in GaSe and InSe had the right sign and were 33% too small, but are too few for a test. No shift at a vacancy or a hydride was checked.", "series": "XPS shifts: single H atoms in oxygen vacancies in amorphous In–Ga–Zn oxide (In:Ga:Zn = 1:3:6)", "cell": {"name": "cell 3, site 120", "atoms_with_no_defect": "In7 Ga21 Zn42 O84", "side_Å": 12.53, "film's_density_g/cm³": 5.44}, "charge": "−1", "hydrogen_is": "H on metal", "metals_about_the_vacant_site_in_the_perfect_film": "GaZn3", "atoms_within_4_Å_of_the_defect_or_described_below,_by_their_numbers_in_this_cell,_xyz_in_Å": "the vacant site: -0.33 0.18 -0.14; H 153: 0.00 0.00 0.00; Ga 8: 1.20 0.98 -0.19; Zn 52: -1.49 1.83 -0.06; O 111: -2.60 0.49 -0.74; Zn 32: -0.35 -1.76 1.76; O 118: 0.32 2.69 -0.17; O 99: 0.72 -2.61 0.42; O 88: 0.25 -0.23 2.80; O 124: 2.43 0.72 1.26; O 115: 1.96 0.90 -1.88; Zn 69: 0.22 -2.68 -1.43; Zn 60: -2.34 -0.62 -2.39; O 70: -0.72 0.22 -3.24; O 129: -2.26 -1.68 1.49; O 145: -1.82 -2.28 -1.47; O 91: -1.31 2.41 2.11; Ga 14: 2.10 -0.27 2.84; Ga 24: -0.81 1.19 3.34; Zn 35: 2.63 -2.59 0.46; In 5: 1.28 -0.26 -3.53; Ga 12: -2.62 -2.85 0.11; O 94: 1.47 -2.22 -2.84; Ga 21: -4.29 0.55 0.05", "about_this_form": ["In r²SCAN this form's highest filled level lies over the conduction edge or within 0.3 eV of it, so in a larger cell the band may take its electrons.", "Its H is bonded as at charge +1, and metals nearby trap the two further electrons. Except in Ga-rich films with no In, such forms nearly always lie over their site's form at +1 in HSE06, even with the Fermi level at the conduction edge."], "atoms": [{"line": "O 1s of atom 70", "is": "the most changed O within 4 Å", "neighbours_(and_how_many_O_each_metal_has)": "Zn at 2.01 Å (3 O), In at 2.07 Å (5 O), In at 2.08 Å (5 O)", "from_the_defect_Å": 3.13, "in_the_perfect_film": "Zn at 1.90 Å (4 O), In at 2.07 Å (5 O), In at 2.11 Å (5 O)", "moved_from_there_Å": 0.12, "initial-state_shift_in_r²SCAN_eV": -0.62, "of_which_the_change_from_the_perfect_film_eV": -0.41, "shift_with_the_hole_eV": {"r²SCAN": -1.03, "LAK": -1.03, "HSE06": -1.09}}, {"line": "Ga 2p of atom 8", "is": "the nearest metal to an H on metal", "neighbours": "O at 1.85, 1.92 and 1.92 Å; H at 1.56 Å; nearest metal Zn at 2.82 Å", "from_the_defect_Å": 1.56, "in_the_perfect_film": "O at 1.84, 1.85, 1.87 and 1.91 Å; nearest metal Zn at 2.86 Å", "moved_from_there_Å": 0.15, "initial-state_shift_in_r²SCAN_eV": 0.44, "of_which_the_change_from_the_perfect_film_eV": 0.13, "shift_with_the_hole_eV": {"r²SCAN": 0.26, "LAK": 0.29, "HSE06": 0.28}}, {"line": "Zn 2p of atom 60", "is": "a metal with a share of the trapped electrons", "neighbours": "O at 1.97, 2.00 and 2.01 Å; nearest metal Zn at 2.60 Å", "from_the_defect_Å": 3.12, "in_the_perfect_film": "O at 1.90, 1.90, 1.92 and 2.07 Å; nearest metal Zn at 2.83 Å", "moved_from_there_Å": 1.11, "s_electrons_gained_in_r²SCAN": 0.07, "initial-state_shift_in_r²SCAN_eV": 0.14, "of_which_the_change_from_the_perfect_film_eV": 0.36, "shift_with_the_hole_eV": {"r²SCAN": -0.75, "LAK": -0.84, "HSE06": -0.89}}], "other_atoms_within_4_Å": {"columns": "the atom (and its neighbours), its distance from the defect in Å, its initial-state shift in r²SCAN, and the change in that from the perfect film, in eV", "rows": ["Zn 52 (4 O, was 5 O) 2.01 0.55 0.16", "O 111 (GaZn2, was GaZn3) 2.36 -0.49 -0.33", "Zn 32 (4 O) 2.52 0.16 0.42", "O 118 (InGaZn2) 2.59 0.43 0.34", "O 99 (Zn3) 2.74 -0.27 0.05", "O 88 (Ga2Zn) 2.82 0.41 0.12", "O 124 (Ga3) 2.83 0.69 -0.07", "O 115 (InGaZn) 2.86 0.15 -0.07", "Zn 69 (4 O) 3.05 -0.33 -0.23", "O 129 (Ga2Zn) 3.13 0.13 0.12", "O 145 (GaZn3) 3.18 0.14 0.00", "O 91 (InGaZn2) 3.30 0.15 0.20", "Ga 14 (4 O) 3.54 0.62 0.03", "Ga 24 (4 O) 3.64 0.27 0.10", "Zn 35 (4 O) 3.72 0.43 0.06", "In 5 (5 O) 3.77 0.06 -0.14", "Ga 12 (4 O) 3.80 0.04 0.08", "O 94 (InZn2) 3.89 -0.64 -0.20", "Ga 21 (4 O) 3.97 -0.38 -0.12"]}, "initial-state_shifts_in_r²SCAN_of_the_cell's_83_O": {"mean_change_from_the_perfect_film_of_the_11_within_4_Å_eV": -0.02, "greatest_eV": {"here": 1.16, "at_the_same_sites_in_the_perfect_film": 1.12}, "number_over_+0.8_eV": {"here": 1, "at_the_same_sites_in_the_perfect_film": 1}}, "rough_addition_to_the_shifts_beside_the_defect_if_it_were_alone,_with_no_background_or_free_carriers,_as_a_point_charge_in_the_film's_calculated_static_permittivity_eV": -0.23, "mean_seconds_for_one_hole_on_16_vCPUs,_with_the_last_two_starting_from_r²SCAN's_orbitals": {"the start in PBEsol": 172, "r²SCAN": 223, "LAK": 295, "HSE06": 1936}, "run_times": ["r²SCAN ground state, with core levels and field gradients, in VASP, 2 runs (154 atoms): 355 to 499 s each on 16 vCPUs (AMD EPYC).", "single points with a core hole in r²SCAN, then LAK, then HSE06, in VASP, 3 runs (154 atoms): 2,419 to 2,990 s each on 16 vCPUs (AMD EPYC, Intel Xeon).", "LAK ground state, with core levels and field gradients, in VASP (154 atoms): 713 s on 16 vCPUs (AMD EPYC).", "HSE06 ground state, with core levels and field gradients, in VASP (154 atoms): 3,409 s on 16 vCPUs (AMD EPYC)."]}